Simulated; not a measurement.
{"formula": "MgW2Rh9", "space_group": "P4/mmm", "property": "Bader charges", "method": {"name": "r²SCAN, with Bader's analysis of the density", "program": "our DFT code", "known_error": "In our tests on over 100 crystals, our DFT code's and VASP's mean charges of an element differed by 0.01 e in the median, and by about 0.3 e at most, in perchlorates, where our DFT code's match a calculation with all the electrons."}, "notes": ["Sites are numbered by element in the order of the structure's list, and are given only where an element's atoms differ by 0.05 e or more.", "A Bader charge is not an oxidation state: in a salt it's usually smaller, and in an alloy it also counts how the atoms share the space.", "Our own script averages the atoms' charges, and gives any maximum of the density on a bond between two like atoms of a non-metal or metalloid to those atoms.", "Electrons between the atoms, as in an electride, count as an atom's unless the density has a maximum there.", "The values leave out spin–orbit coupling."], "structure": {"cell": {"a": 3.843, "c": 11.507}, "sites": [["Mg", "1a", 0, 0, 0], ["W", "2g", 0, 0, 0.3271], ["Rh", "1c", 0.5, 0.5, 0], ["Rh", "2e", 0, 0.5, 0.5], ["Rh", "2h", 0.5, 0.5, 0.3372], ["Rh", "4i", 0, 0.5, 0.174]], "relaxed_in": "r²SCAN", "starting_structure": "a calculated one from the Alexandria database"}, "values": {"mean_charges_e": {"Mg": 1.61, "W": 1.15, "Rh": -0.43}, "charges_of_unlike_sites_e": {"Rh1": -0.65, "Rh2": -0.35, "Rh3": -0.34, "Rh4": -0.47}, "mean_basin_volumes_Å3": {"Mg": 5.0, "W": 12.9, "Rh": 15.5}}, "ground_state": {"method": "r²SCAN", "program": "our DFT code", "energy_above_hull_meV_per_atom": 6, "magnetic_order": "none"}, "run_times": {"this_property": ["Our DFT code, r²SCAN single point with Bader charges (12 atoms, 486 k-points): 31 s on 4 vCPUs (AMD EPYC)."]}}